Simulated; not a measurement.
{"formula": "Ac3Cu2RuO9", "space_group": "C2/m", "property": "magnetic ground state among collinear orders", "method": {"name": "r²SCAN+U (U = 3 eV on Cu)", "program": "dft", "known_error": "It can choose the wrong order, or give one to a crystal that really has none, and on three antiferromagnets of divalent Cu in our tests, r²SCAN with a U made the strongest coupling 1.3 to 1.9 times the measured one."}, "notes": ["The moments are spins alone, and a site's is that within a sphere whose radius is about 0.4 of its atom's shortest bond. That holds only a third to three quarters of a 4d or 5d ion's spin.", "A label such as O2 counts that element's sites, in the structure's order.", "The values with spin–orbit coupling rest on a further run, with no atom moved and the spins started along c. All the others leave it out.", "The ground state's band edges weren't searched for again with spin–orbit coupling, so its gap with that may be too wide. The ground state's two gaps alone don't show whether spin–orbit coupling has inverted the bands.", "The magnetic orders were compared without spin–orbit coupling, which is strong on Ru, and can change which is lowest.", "With a U, an order of the d orbitals can distort a crystal far more than it really does."], "caution": "Some of these results are doubtful; see the notes after them.", "values": {"magnetic_order": "antiferromagnetic", "kind_of_order_is_decided_in_this_method": false, "net_moment_μB_per_formula_unit": 0.0, "site_moments_μB": {"Cu": [0.64, -0.64], "Ru": [1.56, -1.56], "O2": [0.08, -0.08], "O4": [0.11, -0.11], "O3": [0.15, -0.15]}, "with_spin_orbit": {"sizes_of_spin_moments_μB": {"Cu": 0.64, "Ru": 1.56}}, "without_it_on_the_same_k_points": {"sizes_of_spin_moments_μB": {"Cu": 0.64, "Ru": 1.56}}, "list_of_orders": [{"order": "spins opposed in 1/3 of the Cu–Cu pairs at 3.98 Å, 1/3 of the Cu–Ru pairs at 4.00 Å and 1/3 at 5.64 Å", "energy_meV_per_magnetic_atom": -4.5}, {"order": "parallel spins", "energy_meV_per_magnetic_atom": 0}, {"order": "the ground state's order (spins opposed in 1/3 of the Cu–Cu pairs at 3.98 Å, 2/3 of the Cu–Ru pairs at 4.00 Å and 1/3 at 5.64 Å)", "energy_meV_per_magnetic_atom": 1.5}, {"order": "Cu opposed to Ru (spins opposed in none of the Cu–Cu pairs at 3.98 Å, all of the Cu–Ru pairs at 4.00 Å and all at 5.64 Å)", "energy_meV_per_magnetic_atom": 23}, {"order": "spins opposed in all of the Cu–Cu pairs at 3.98 Å, all of the Cu–Ru pairs at 4.00 Å and none at 5.64 Å (0.2 μB on Cu)", "energy_meV_per_magnetic_atom": 61}]}, "structure": {"cell": {"a": 9.641, "b": 5.74, "c": 6.977, "beta": 92.98}, "sites": [["Cu", "4i", 0.3373, 0, 0.8306], ["Ac", "2a", 0, 0, 0], ["Ac", "4i", 0.3324, 0, 0.3033], ["Ru", "2c", 0, 0, 0.5], ["O", "2b", 0, 0.5, 0], ["O", "4e", 0.25, 0.25, 0], ["O", "4i", 0.1873, 0, 0.6254], ["O", "8j", 0.0568, 0.2367, 0.3223]], "relaxed_in": "r²SCAN+U (U = 3 eV on Cu)", "starting_structure": "a calculated one from the Alexandria database"}, "ground_state": {"method": "r²SCAN+U", "program": "dft", "energy_above_hull_meV_per_atom": 14}, "notes_on_the_results": {"notes": ["By their coarse meshes of k-points, the list's energies can be several meV off.", "The crystal's relaxation began in space group P-3m1 with 15 atoms in the primitive cell, and didn't keep that symmetry.", "Spins are opposed in all of the Cu–Cu pairs at 3.83 Å and in none of the Cu–Ru pairs at 3.89 Å. The pairs that O bridges at over 140° are Cu–O–Cu at 3.83 Å (180°) and 4.13 Å (180°), 1/3 opposed; and Cu–O–Ru at 3.89 Å (160°) and 4.05 Å (167°), 2/3 opposed.", "This is the lowest state found from 12 collinear starts. The list's distances and energies, per Cu or Ru atom, are from rougher runs with fewer k-points, on the structure to which parallel spins first relaxed. With the two compared states relaxed and with the full k-points, this state lies 53 meV per Cu or Ru atom below parallel spins. The order that is lowest in the list was relaxed too, and ended clearly higher. The list leaves out further states, from +3.5 up.", "This order ends lower than in the list, after a relaxation that strains the crystal by up to 3.2% and shifts atoms by up to 0.36 Å.", "This order drops a symmetry axis through the Cu ions, whose partly filled d level can then take a filling of its orbitals that parallel spins may have missed. So its difference from parallel spins may not be a coupling of the spins, and the order is in doubt.", "Parallel spins gain 10.6 meV per Cu or Ru atom by a distortion that changes the crystal's symmetry, to which an opposed order led, and the comparison allows for that.", "The electrons with a U may settle in several states, and this is the lowest that a search found in this cell. The orbitals with a U have less symmetry than the starting structure, and the atoms were free to follow.", "The crystal comes out as a metal with its U, which suits insulators: a U favours moments, and an order of charges or orbitals that would open a gap can be missed."]}}